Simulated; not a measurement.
{"step": "Ta(NH3)F4* → TaF4* + NH3*", "face": "ε-TaN(10-11)", "about": "Part of a network of reactions for the thermal atomic layer deposition of TaN on itself. The slab was cut from the crystal at rev-vdW-DF2's lattice (a = 5.210, c = 2.913 Å), and is 9.2 Å thick, with its lowest 58% of atoms held and N outermost. In rev-vdW-DF2 it had the lowest surface energy of 12 endings with the film's own formula, of 4 low-index faces that aren't polar, each in its smallest cell. In rev-vdW-DF2's tests of this slab with Cl, CO and an adatom, a finer k-mesh than the energies' moved an energy of adsorption by up to 0.02 eV (0.7%), a wider cell (where the site was the same) by 0.006 eV (0.3%), and more held layers by 0.03 eV (1.1%), where the percentages are of those energies' mean size. Vibrations are taken on a rigid slab, so by the reduced mass the stretch of a bond to one of its N, other than H's, can be a quarter or more too low. The film is taken to be this form of the crystal, though it may grow in another, or be amorphous.", "method": "Plane-wave PAW DFT in our DFT code. rev-vdW-DF2 made the structures and vibrations, from starts that learned potentials proposed, and r²SCAN+rVV10, optB88-vdW and RPBE are single points on those structures. optB88-vdW is close kin to rev-vdW-DF2, so their agreement shows little, and RPBE has no dispersion, so it binds large fragments too weakly. A star marks what is adsorbed. Each fragment is alone in its cell on a clean face, where a film that grows is crowded and rough. Energies are electronic, with no zero-point energy unless they say so. The slab is Ta48N48, with its lowest 56 atoms held, in a cell of 1.12 nm² by 27.5 Å, with a dipole correction. Its k-mesh is 2×2 shifted for structures and 3×3 shifted for energies, which are extrapolated from a Gaussian smearing of 0.2 eV. Each energy had a search for lower electronic states. rev-vdW-DF2's also tested for a magnet, and the other methods have spin only where it found one. Wavenumbers are with the slab held still, so by the reduced mass the stretch of a bond to one of its atoms is too low, by up to about half where that atom is much the lighter. Reactants and products are each at their lowest found, and apart, from runs that aren't among those timed here. Atoms count as bonded within 1.22 times the sum of their covalent radii plus 0.1 Å, and hollows of different stacking aren't told apart.", "search": "The learned potential PET-MAD began 18 scans and 40 guesses with the bonds half made, and refined the lowest, which it also tried at 24 other places. Another learned potential climbed from 32 copies of the lowest tops. DFT tried 2 of the lowest paths, and a lower one may exist. Moves between sites and conformers are taken to be faster than the step. One calculator jumped between all these structures, which is the likely cause of any warning on its trajectory's energy.", "known_errors": ["Against 15 barriers of small molecules on Ru, Rh, Ir and NiAl, derived from measurements (three are those of functionals that match molecular beams, one of them RPBE), the mean absolute error was 0.41 eV (46% of the mean size) in rev-vdW-DF2, 0.50 (55%) in r²SCAN+rVV10, 0.35 (39%) in optB88-vdW and 0.16 (18%) in RPBE. On average rev-vdW-DF2 put the 7 from the gas 0.56 eV (77%) too low, the 5 splittings on the surface 0.29 eV (31%) too low and the 3 recombinations 0.28 eV (22%) too high. In rev-vdW-DF2, 29 differences between them of over 0.2 eV (0.87 on average) were 58% off, and 86% had the right sign. So rev-vdW-DF2 missed our pass mark (0.2 eV and 25%, with differences under 50% off and 85% right in sign). RPBE met it. Trends between faces are barely tested. No measured case had a halogen, a precursor or a large ligand, or was on Mo or a silicide.", "In all 26 whole reactions that were checked against tabulated enthalpies (of metal halides, carbonyls and RuO₄), all four methods put the way from the gaseous precursor to the film too far uphill, by a mean 1.6 to 1.9 eV a molecule (47% to 57% of the mean size). Their spread doesn't show this error, and how it's shared among the steps is unknown.", "A random 162 steps were searched again on PET-MAD alone, about three times as hard and from another seed. In rev-vdW-DF2 its top was over 0.1 eV lower (about 14% of a typical barrier) in 24, and that much higher in 11. Only 10 of the lower ones were converged saddles that lead to the products, and those were at most 0.5 eV lower.", "As a test of the program alone, VASP made r²SCAN+rVV10 single points on the same structures for 1099 steps of smaller fragments without spin. Its barriers differed from our DFT code's by a mean 0.004 eV (0.6% of their mean size), and by at most 0.03."], "outcome": "The top is a saddle that was converged on DFT's forces, with a negative curvature along its mode. DFT relaxations from its two sides gave the structures before and after it. Those could stop at 0.05 eV/Å, so either may be a shelf and no true minimum.", "top_above_the_reactants_eV": {"rev-vdW-DF2": 0.66, "r²SCAN+rVV10": 0.72, "optB88-vdW": 0.68, "RPBE": 0.67, "range": "0.06 eV, 9% of their mean size (0.06 eV without RPBE)"}, "reaction_energy_eV": {"rev-vdW-DF2": -0.57, "r²SCAN+rVV10": -0.58, "optB88-vdW": -0.56, "RPBE": -0.48, "range": "0.10 eV, 18% of their mean size (0.02 eV without RPBE)", "signs": "agree"}, "rates": {"about": "By transition-state theory, at kT/h over the highest in free energy of the top and the two sides, with no tunnelling, diffusion or count of equivalent paths. Where two fragments meet, a constant is per site, and is to be multiplied by both coverages. The adsorbate's atoms vibrate harmonically on a rigid slab, with imaginary modes and those under 50 cm⁻¹ raised to that, which understates the entropy of what is loosely bound.", "°C": [200, 300, 400], "forward": {"rev-vdW-DF2_zero_point_change_to_the_top_eV": -0.02, "rev-vdW-DF2_prefactor_over_the_top_at_300_°C_per_s": "2.5e+12", "log10_rate_constant_per_s": {"rev-vdW-DF2": [5.5, 6.7, 7.6], "r²SCAN+rVV10": [4.9, 6.2, 7.1], "optB88-vdW": [5.4, 6.6, 7.5], "RPBE": [5.4, 6.6, 7.5], "range": [0.6, 0.5, 0.5], "range_without_RPBE": [0.6, 0.5, 0.5]}}, "backward": {"rev-vdW-DF2_zero_point_change_to_the_top_eV": -0.01, "rev-vdW-DF2_prefactor_over_the_top_at_300_°C_per_s": "2.4e+12", "log10_rate_constant_per_s": {"rev-vdW-DF2": [-0.6, 1.7, 3.3], "r²SCAN+rVV10": [-1.4, 1.0, 2.7], "optB88-vdW": [-0.6, 1.7, 3.3], "RPBE": [0.2, 2.4, 3.9], "range": [1.6, 1.4, 1.2], "range_without_RPBE": [0.8, 0.7, 0.6]}}}, "in_rev-vdW-DF2": {"apart": {"Ta(NH3)F4*": "Ta to 1 N and 4 Ta; F to 1 Ta (×3)", "TaF4*": "Ta to 1 N and 4 Ta; F to 1 Ta (×3)", "NH3*": "N to 1 Ta"}, "along_the_path": {"before": {"eV_against_the_top_on_the_structures_mesh": -0.31, "parting_Ta1–N6_Å": 2.29, "bonded": "Ta to 1 N and 3 Ta; F to 1 Ta (×2)"}, "top": {"eV_against_the_top_on_the_structures_mesh": 0.0, "parting_Ta1–N6_Å": 2.74, "bonded": "Ta to 1 N and 4 Ta; F to 1 Ta (×2); N to 1 Ta"}, "after": {"eV_against_the_top_on_the_structures_mesh": -0.08, "parting_Ta1–N6_Å": 3.23, "bonded": "Ta to 1 N and 4 Ta; F to 1 Ta (×2); N to 1 Ta"}}, "at_the_top": {"bonds_to_the_slab_Å": {"Ta1–N(s)": [2.11], "Ta1–Ta(s)": [2.85, 3.07, 3.42, 3.51], "F3–Ta(s)": [2.13], "F4–Ta(s)": [2.1], "N6–Ta(s)": [2.67]}, "own_bonds_Å": {"Ta1–F2": 1.89, "Ta1–F3": 2.08, "Ta1–F4": 2.16, "Ta1–F5": 1.96, "Ta1–N6": 2.74, "N6–H7": 1.03, "N6–H8": 1.02, "N6–H9": 1.03}, "bader_charge_e": -0.47, "bader_charges_e": {"Ta1": 2.23, "F2": -0.64, "F3": -0.72, "F4": -0.74, "F5": -0.68, "N6": -1.13, "H7": 0.38, "H8": 0.41, "H9": 0.43}, "work_function_eV": {"clean": 4.28, "with_it": 4.67}, "d_band_centre_of_the_bonded_atoms_when_clean_eV": 0.9, "largest_move_of_a_slab_atom_Å": 0.18, "wavenumbers_cm-1": "59i 69 92 107 124 148 160 179 191 195 240 250 294 304 346 404 437 525 608 622 662 1202 1577 1579 3255 3365 3416", "structure_Å": "Ta1 0.00 0.00 1.43; F2 1.66 0.69 1.99; F3 -0.80 -1.92 1.56; F4 -0.85 1.99 1.43; F5 -0.49 0.11 3.32; N6 -2.71 -0.10 1.83; H7 -3.27 -0.95 1.69; H8 -3.34 0.70 1.88; H9 -2.24 -0.19 2.75; Ta(s) 0.73 0.31 -1.31; Ta(s) -2.69 0.24 -0.82; Ta(s) -0.56 -2.31 -0.51; Ta(s) -0.47 2.81 -0.46; N(s) 1.14 -1.21 0.12"}}, "run_times": ["a search for a fragment's poses with the learned potential PET-MAD (105 atoms): 1,215 s on 16 vCPUs (Intel Xeon).", "a search for a step's saddles with the learned potential PET-MAD (105 atoms): 3,114 s on 16 vCPUs (AMD EPYC).", "rev-vdW-DF2 search for a saddle and its ends in our DFT code, with the learned potential PET-MAD choosing the steps (105 atoms): 1,701 s on 16 vCPUs (Intel Xeon).", "rev-vdW-DF2 relaxation of a slab in our DFT code (96 atoms): 72 s on 16 vCPUs (AMD EPYC).", "rev-vdW-DF2 single point on a slab in our DFT code, with a search for lower electronic states, 3 runs (96 to 105 atoms): 88 to 2,487 s each on 16 vCPUs (AMD EPYC, Intel Xeon).", "r²SCAN+rVV10 single point on a slab in our DFT code, with a search for lower electronic states, 2 runs (96 to 105 atoms): 280 to 536 s each on 16 vCPUs (AMD EPYC, Intel Xeon).", "optB88-vdW single point on a slab in our DFT code, with a search for lower electronic states, 2 runs (96 to 105 atoms): 127 to 134 s each on 16 vCPUs (AMD EPYC, Intel Xeon).", "RPBE single point on a slab in our DFT code, with a search for lower electronic states, 2 runs (96 to 105 atoms): 103 to 177 s each on 16 vCPUs (Intel Xeon).", "searches for saddles and their ends with a learned potential, and not DFT (105 atoms): 42 s on one shared H100.", "rev-vdW-DF2 force constants of an adsorbate by finite differences in our DFT code, 2 runs (105 atoms): 768 to 1,006 s each on 16 vCPUs (AMD EPYC)."]}